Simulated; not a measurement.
{"reaction": "Si(tBu)Cl3 → SiHCl3 + Me2C=CH2", "what": "β-Hydride elimination from tBu in (tert-butyl)trichlorosilane, in the gas", "ligands": {"tBu": "tert-butyl"}, "about": "Each species is calculated as one uncharged molecule in vacuum, in its lowest form found, whatever its form in a real solid, liquid or vapour. Molecules are chosen to fill series, and some have never been made.", "series": ["β-Hydride elimination from tBu in M(tBu)Cl3, in the gas", "β-Hydride elimination from X in SiCl3X, in the gas", "β-Hydride elimination from tBu in Si(tBu)Z3, in the gas"], "method": {"program": "The DFT code, in Gaussian basis sets, with all electrons and scalar relativity (X2C).", "structures": "Shapes, conformers and spins were searched with the learned potential OrbMol-v2. The lowest few of each spin were then relaxed in PBE0-D3(BJ), which also gave the harmonic vibrations. That used x2c-TZVPPall on C and H, and the energies' basis on other atoms.", "energies": "Single points on those structures, each with a search for lower electronic states, in x2c-TZVPPall (quadruple zeta from K on) with added diffuse functions, and with no counterpoise correction. Open shells are unrestricted, and so is a singlet where that lowers it. Each species has the spin that is lowest in ωB97M-V, which is the main method. ωB97M(2) is a double hybrid.", "CCSD(T)": "On restricted Hartree–Fock orbitals, in x2c-TZVPPall, plus MP2's change on going to x2c-QZVPPall with added diffuse functions. Hf to Hg instead have cc-pwCVTZ-PP and cc-pwCVQZ-PP, with core potentials. The valence is correlated, with any shells just under it, and the rest is frozen. It isn't extrapolated to a complete basis.", "thermal_terms": "An ideal gas at 1 bar, of rigid rotors with PBE0-D3(BJ)'s unscaled harmonic vibrations. The entropy of modes under about 100 cm⁻¹ is damped by Grimme's formula. Only one conformer counts, so entropies and free energies of floppy molecules are rough. All the methods share these terms, and the spin–orbit shift.", "charges_and_bond_orders": "Intrinsic charges and spin populations come from the DFT code's own form of intrinsic atomic orbitals, and bond orders are Wiberg–Mayer indices in similar orbitals.", "spin_orbit_coupling": "Only degenerate radicals' first-order lowering is counted, from their PBE0 orbitals, or for a free atom from the DFT code's built-in PBE atom."}, "check_against_measurements": "This kind of step is unchecked, as the check had no such case. On 16 measured enthalpies of reductive elimination (of H2, CH4, SiH4 or a halogen, mostly from groups 13 and 14), ωB97M-V is off by a mean of 11 kJ/mol (3.7%), and passes the marks that were set beforehand.", "check_of_the_search": "Of 139 random reactions that were searched again, with 2.5 times the effort and other random starts, 0 of 263 species and 2 of 32 saddles came out over 4 kJ/mol lower. The largest fall in a barrier was 41 kJ/mol (13%). The reaction enthalpies moved by a mean of 0.1 kJ/mol (0.04%). That leaves out 1 whose repeat hadn't ended.", "products_less_reactants": {"enthalpy_at_298_K_kJ_per_mol": {"ωB97M-V": 129.8, "PBE0-D3(BJ)": 136.4, "r²SCAN-D4": 126.3, "ωB97M(2)": 130.8, "CCSD(T)": 125.1}, "agreement": "The 5 values agree on its sign. They span 11 kJ/mol, or 9% of ωB97M-V's.", "its_parts_kJ_per_mol": {"ωB97M-V electronic energy": 144.0, "spin–orbit shift": 0.0, "PBE0-D3(BJ) zero-point energy": -14.7, "heating to 298 K": 0.6}, "PBE0-D3(BJ)_entropy_at_298_K_J_per_mol_K": 182, "ωB97M-V_Gibbs_energy_at_1_bar_kJ_per_mol": {"298 K": 76, "500 K": 38, "700 K": 1}, "D3(BJ)_dispersion's_part_of_PBE0's_value_kJ_per_mol": 22.6}, "barrier": {"path": "One step, in the reactant's spin, in which a hydrogen moves from the ligand's β carbon to the centre, through a four-membered ring. No other mechanism was searched, and one may be faster.", "search": "It's the lowest found in 16 tries with the learned potential OrbMol-v2, refined in PBE0-D3(BJ). Only the potential's own saddle, which lies close by, was followed downhill to both sides.", "check_against_measurements": "This reaction counts as unchecked, as the check had too few cases like it. A check on 9 measured activation energies (of β-hydride elimination from alkyls of B, Al and Ga, and of the decay of SiH4, Si2H6 and GeH4) missed its marks, as only 5 gave a saddle in PBE0. With ωB97M-V added for such saddles, 9 of the same cases give one, and ωB97M-V is off by a mean of 10 kJ/mol (6.3%), and most on Si2H6, whose saddle lies under its products. Its changes between like molecules are 83% off, and too few are clear for a verdict.", "from_the_separate_reactants_to_the_saddle_without_tunnelling": {"enthalpy_at_298_K_kJ_per_mol": {"ωB97M-V": 339.1, "PBE0-D3(BJ)": 325.9, "r²SCAN-D4": 319.0, "ωB97M(2)": 346.9, "CCSD(T)": 345.3}, "agreement": "The 5 values agree on its sign. They span 28 kJ/mol, or 8% of ωB97M-V's.", "its_parts_kJ_per_mol": {"ωB97M-V electronic energy": 350.3, "spin–orbit shift": 0.0, "PBE0-D3(BJ) zero-point energy": -10.2, "heating to 298 K": -1.1}, "PBE0-D3(BJ)_entropy_at_298_K_J_per_mol_K": 2, "ωB97M-V_Gibbs_energy_at_1_bar_kJ_per_mol": {"298 K": 338, "500 K": 338, "700 K": 339}, "D3(BJ)_dispersion's_part_of_PBE0's_value_kJ_per_mol": -1.1}, "saddle_in_PBE0-D3(BJ)": {"imaginary_wavenumber_cm⁻¹": 548, "breaking": [{"bond": "C–H", "length_Å": 1.806, "order": 0.16}, {"bond": "Si–C", "length_Å": 2.14, "order": 0.41}], "forming": [{"bond": "Si–H", "length_Å": 1.547, "order": 0.56}], "moving_hydrogen's_intrinsic_charge_e": -0.12, "centre's_intrinsic_charge_e": 1.03, "atoms_Å": "Si 0.000 0.000 0.000; C -2.841 0.921 -0.142; C -1.857 0.221 -1.041; C -1.649 -1.148 -0.901; C -1.596 0.881 -2.370; H -2.530 1.947 0.052; H -2.962 0.416 0.816; H -3.815 0.952 -0.641; H -0.113 -1.542 -0.035; H -2.132 -1.703 -0.105; H -1.234 -1.732 -1.713; H -2.531 0.911 -2.938; H -1.252 1.906 -2.235; H -0.852 0.348 -2.960; Cl 0.256 2.113 0.105; Cl 1.586 -0.258 -1.337; Cl -0.311 -0.196 2.058"}}, "rates": {"method": "Transition-state theory for this one path, with no tunnelling or recrossing. It's capped where the step or its reverse would outrun the collisions of hard spheres 5 Å across. It's the forward rate alone, in the high-pressure limit, so a small molecule at a reactor's pressure can be far slower, and a surface far faster. The rates aren't checked against measurements, and an error of 10 kJ/mol changes one 8-fold at 300 °C. The methods share their entropies, whose error can be tenfold too, and isn't in the spread.", "200 °C": {"log10_of_the_rate_per_s": {"ωB97M-V": -24.4, "PBE0-D3(BJ)": -22.9, "r²SCAN-D4": -22.2, "ωB97M(2)": -25.2, "CCSD(T)": -25.1}, "spread_across_methods_in_powers_of_ten": 3.1, "in_ωB97M-V": {"set_by": "the saddle", "ΔH_kJ_per_mol": 338, "log10_of_the_prefactor_of_exp(−ΔH/RT)_per_s": 13.0}}, "300 °C": {"log10_of_the_rate_per_s": {"ωB97M-V": -17.8, "PBE0-D3(BJ)": -16.6, "r²SCAN-D4": -16.0, "ωB97M(2)": -18.5, "CCSD(T)": -18.4}, "spread_across_methods_in_powers_of_ten": 2.5, "in_ωB97M-V": {"set_by": "the saddle", "ΔH_kJ_per_mol": 338, "log10_of_the_prefactor_of_exp(−ΔH/RT)_per_s": 13.0}}, "400 °C": {"log10_of_the_rate_per_s": {"ωB97M-V": -13.2, "PBE0-D3(BJ)": -12.1, "r²SCAN-D4": -11.6, "ωB97M(2)": -13.8, "CCSD(T)": -13.6}, "spread_across_methods_in_powers_of_ten": 2.2, "in_ωB97M-V": {"set_by": "the saddle", "ΔH_kJ_per_mol": 337, "log10_of_the_prefactor_of_exp(−ΔH/RT)_per_s": 13.0}}}, "species": [{"species": "Si(tBu)Cl3", "name": "(tert-butyl)trichlorosilane", "formula": "C4H9Cl3Si", "spin": "singlet", "starts_relaxed": {"by the learned potential": 16, "by DFT, until clearly higher": 1}, "in_PBE0-D3(BJ)": {"bonds_to_the_centre": [{"ligand": "tBu", "count": 1, "distances_Å": {"Si–C": 1.873}, "bond_order": 0.81, "relaxed_force_constant_N_per_m": 270, "ligand's_intrinsic_charge_e": -0.2}, {"ligand": "Cl", "count": 3, "distances_Å": {"Si–Cl": 2.044}, "bond_order": 0.89, "relaxed_force_constant_N_per_m": 279, "ligand's_intrinsic_charge_e": -0.3}], "angles_degrees": {"C–Si–Cl": [111], "Cl–Si–Cl": [108]}, "centre's_charge_e": {"intrinsic": 1.12, "Bader": 2.87}, "dipole_moment_D": 2.29, "highest_filled_level_eV": -8.46, "orbital_gap_eV": 8.13, "zero_point_energy_kJ_per_mol": 335.0, "entropy_at_298_K_J_per_mol_K": 422, "strongest_harmonic_infrared_bands_[cm⁻¹,km/mol]": [[597, 334], [647, 56], [3037, 71], [3109, 48], [3131, 39]], "atoms_Å": "Si 0.000 0.000 0.000; C -2.753 0.167 -0.304; C -1.528 -0.433 -0.994; C -1.657 -1.954 -1.065; C -1.382 0.147 -2.401; H -2.691 1.255 -0.239; H -2.886 -0.229 0.705; H -3.648 -0.083 -0.881; H -0.797 -2.413 -1.554; H -1.765 -2.399 -0.074; H -2.549 -2.212 -1.645; H -2.273 -0.103 -2.986; H -1.289 1.235 -2.385; H -0.515 -0.263 -2.922; Cl 0.240 2.025 0.139; Cl 1.685 -0.766 -0.867; Cl -0.121 -0.747 1.899"}}, {"species": "SiHCl3", "name": "trichlorosilane (TCS)", "formula": "HCl3Si", "spin": "singlet", "starts_relaxed": {"by the learned potential": 16, "by DFT, until clearly higher": 3}, "in_PBE0-D3(BJ)": {"bonds_to_the_centre": [{"ligand": "H", "count": 1, "distances_Å": {"Si–H": 1.468}, "bond_order": 0.87, "relaxed_force_constant_N_per_m": 304, "ligand's_intrinsic_charge_e": -0.12}, {"ligand": "Cl", "count": 3, "distances_Å": {"Si–Cl": 2.03}, "bond_order": 0.91, "relaxed_force_constant_N_per_m": 300, "ligand's_intrinsic_charge_e": -0.3}], "angles_degrees": {"Cl–Si–Cl": [109, 110], "Cl–Si–H": [109]}, "centre's_charge_e": {"intrinsic": 1.02, "Bader": 2.89}, "dipole_moment_D": 0.8, "highest_filled_level_eV": -9.41, "orbital_gap_eV": 8.99, "zero_point_energy_kJ_per_mol": 37.0, "entropy_at_298_K_J_per_mol_K": 315, "strongest_harmonic_infrared_bands_[cm⁻¹,km/mol]": [[248, 6], [493, 23], [600, 275], [796, 242], [2303, 48]], "atoms_Å": "Si 0.000 0.000 0.000; H 1.067 -0.808 -0.602; Cl 0.618 1.927 0.159; Cl -0.438 -0.725 1.845; Cl -1.654 -0.085 -1.173"}}, {"species": "Me2C=CH2", "name": "isobutene", "formula": "C4H8", "smiles": "C=C(C)C", "spin": "singlet"}], "run_times": ["search over shapes, conformers and spins, with the learned potential OrbMol-v2, 3 runs (5 to 17 atoms): 18 to 63 s each on 4 vCPUs (AMD EPYC, Intel Xeon).", "PBE0-D3(BJ) relaxations and vibrations, in the DFT code (17 atoms): 176 s on 8 vCPUs (AMD EPYC).", "single points in four functionals, with PBE0's charges and bond orders, in the DFT code, 2 runs (17 atoms): 103 to 120 s each on 8 vCPUs (AMD EPYC).", "PBE0-D3(BJ) relaxations and vibrations, in the DFT code, 2 runs (5 to 12 atoms): 16 to 60 s each on 4 vCPUs (AMD EPYC).", "single points in four functionals, with PBE0's charges and bond orders, in the DFT code, 2 runs (5 to 12 atoms): 18 to 53 s each on 4 vCPUs (AMD EPYC).", "CCSD(T) in a triple-zeta basis, and MP2 in a quadruple-zeta one, in the DFT code, 2 runs (17 atoms): 256 to 329 s each on 16 vCPUs (AMD EPYC).", "CCSD(T) in a triple-zeta basis, and MP2 in a quadruple-zeta one, in the DFT code, 2 runs (5 to 12 atoms): 10 to 16 s each on 8 vCPUs (AMD EPYC).", "search for the saddle point, with the learned potential OrbMol-v2 (17 atoms): 217 s on 4 vCPUs (AMD EPYC).", "PBE0-D3(BJ) saddle search and vibrations, in the DFT code (17 atoms): 139 s on 8 vCPUs (AMD EPYC)."]}